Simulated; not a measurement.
{"formula": "Y3PtIn3Si2", "space_group": "P-62m", "property": "electric field gradients and quadrupole couplings", "method": {"name": "r²SCAN", "program": "dft", "known_error": "These runs use's own PAW data, which differ from the ground state's."}, "notes": ["The gradients are for atoms at rest. Vzz is the tensor's principal value of largest size. A coupling is the size of eQVzz/h, for the isotope's tabulated quadrupole moment Q (Stone, IAEA, INDC(NDS)-0833, 2021).", "Spin–orbit coupling is left out, which can move the gradients at and beside Pt and In. In our tests it moved some heavy elements' by next to nothing, and Bi's in Bi₂Se₃ by over half.", "We haven't compared a gradient at Pt with measurement, so the known error doesn't cover it."], "caution": "Some of these results are doubtful; see the notes after them.", "structure": {"cell": {"a": 7.233, "c": 4.307}, "sites": [["Y", "3f", 0.41, 0, 0], ["Pt", "1a", 0, 0, 0], ["In", "3g", 0.7516, 0, 0.5], ["Si", "2d", "1/3", "2/3", 0.5]], "relaxed_in": "r²SCAN", "starting_structure": "a calculated one from the Alexandria database"}, "values": {"sites": {"Y": {"Vzz_1e21_V_per_m2": 1.12, "asymmetry": 0.41}, "Pt": {"Vzz_1e21_V_per_m2": 1.31, "asymmetry": 0.0, "Vzz_axis": "along c"}, "In": {"Vzz_1e21_V_per_m2": -9.63, "asymmetry": 0.14, "isotope": "115In", "quadrupole_coupling_size_MHz": 180, "highest_NQR_line_MHz": 29.9}, "Si": {"Vzz_1e21_V_per_m2": -4.11, "asymmetry": 0.0}}}, "ground_state": {"method": "r²SCAN", "program": "dft", "energy_above_hull_meV_per_atom": 80, "magnetic_order": "none"}, "notes_on_the_results": {"notes": ["By Löwdin's projections in the DFT code, Pt's d orbitals hold 9.01 electrons, and dxy + dx²−y² − (dxz + dyz)/2 − dz² is +0.06, with z along the axis of Vzz. These counts move charge from anions to cations, so they compare only between sites with like neighbours, and to about 0.03 electron. A positive imbalance makes Vzz more positive, but uneven p orbitals, which aren't counted, often outweigh it.", "The gradient at Pt is what is left of large parts that cancel.", "At Y, In and Si, a coarser mesh of k-points may change the gradient by up to a quarter, or by 0.04 × 10²¹ V/m² where it is small."]}, "run_times": {"this_property": ["r²SCAN single point with electric field gradients (9 atoms, 2,736 k-points): 76 s on 4 vCPUs (Intel Xeon).", "r²SCAN single point with electric field gradients on a coarser k-mesh as a check (9 atoms, 1,215 k-points): 52 s on 4 vCPUs (Intel Xeon).", "r²SCAN single point (9 atoms, 588 k-points): 43 s on 4 vCPUs (Intel Xeon).", "Together these used 11 vCPU-minutes."]}}